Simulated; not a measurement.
{"formula": "ZrTa3N6", "space_group": "P2_1/m", "property": "electric field gradients and quadrupole couplings", "method": {"name": "r²SCAN", "program": "dft", "known_error": "In our tests on 74 crystals, 83 quadrupole couplings of various elements lay typically 10% from the measured ones, and within 25% four times in five, though small ones can be far off."}, "notes": ["The gradients are for atoms at rest. Vzz is the tensor's principal value of largest size. A coupling is the size of eQVzz/h, for the isotope's tabulated quadrupole moment Q (Stone, IAEA, INDC(NDS)-0833, 2021). A site's number counts its element's sites in the structure's order.", "Spin–orbit coupling is left out, which can move the gradients at and beside Ta. In our tests it moved some heavy elements' by next to nothing, and Bi's in Bi₂Se₃ by over half."], "caution": "Some of these results are doubtful; see the notes after them.", "structure": {"cell": {"a": 8.552, "b": 3.085, "c": 8.729, "beta": 107.87}, "sites": [["Zr", "2e", 0.051, 0.25, 0.1922], ["Ta", "2e", 0.1673, 0.25, 0.5821], ["Ta", "2e", 0.4344, 0.25, 0.326], ["Ta", "2e", 0.6846, 0.25, 0.0153], ["N", "2e", 0.1278, 0.25, 0.9645], ["N", "2e", 0.3978, 0.25, 0.5623], ["N", "2e", 0.4747, 0.25, 0.1096], ["N", "2e", 0.73, 0.25, 0.7666], ["N", "2e", 0.7993, 0.25, 0.2554], ["N", "2e", 0.9206, 0.25, 0.5903]], "relaxed_in": "r²SCAN", "starting_structure": "a calculated one from the Alexandria database"}, "values": {"sites": {"Zr": {"Vzz_1e21_V_per_m2": 1.54, "asymmetry": 0.0, "isotope": "91Zr", "quadrupole_coupling_size_MHz": 6.55, "highest_NQR_line_MHz": 1.96}, "Ta1": {"Vzz_1e21_V_per_m2": 11.2, "asymmetry": 0.11, "isotope": "181Ta", "quadrupole_coupling_size_MHz": 857, "highest_NQR_line_MHz": 183}, "Ta2": {"Vzz_1e21_V_per_m2": 10.5, "asymmetry": 0.08, "isotope": "181Ta", "quadrupole_coupling_size_MHz": 808, "highest_NQR_line_MHz": 173}, "Ta3": {"Vzz_1e21_V_per_m2": -25.4, "asymmetry": 0.02, "isotope": "181Ta", "quadrupole_coupling_size_MHz": 1947, "highest_NQR_line_MHz": 417}, "N1": {"Vzz_1e21_V_per_m2": -3.29, "asymmetry": 0.01, "Vzz_axis": "along c", "isotope": "14N", "quadrupole_coupling_size_MHz": 1.62, "highest_NQR_line_MHz": 1.22}, "N2": {"Vzz_1e21_V_per_m2": -0.86, "asymmetry": 0.72, "Vzz_axis": "towards a neighbouring Ta", "isotope": "14N", "quadrupole_coupling_size_MHz": 0.424, "highest_NQR_line_MHz": 0.394}, "N3": {"Vzz_1e21_V_per_m2": -1.16, "asymmetry": 0.21, "Vzz_axis": "towards a neighbouring Ta", "isotope": "14N", "quadrupole_coupling_size_MHz": 0.571, "highest_NQR_line_MHz": 0.458}, "N4": {"Vzz_1e21_V_per_m2": 0.82, "asymmetry": 0.0, "Vzz_axis": "at 77° to its shortest bond (to Ta)", "isotope": "14N", "quadrupole_coupling_size_MHz": 0.407, "highest_NQR_line_MHz": 0.305}, "N5": {"Vzz_1e21_V_per_m2": 1.1, "asymmetry": 0.39, "Vzz_axis": "at 89° to its shortest bond (to Ta)", "isotope": "14N", "quadrupole_coupling_size_MHz": 0.542, "highest_NQR_line_MHz": 0.459}, "N6": {"Vzz_1e21_V_per_m2": -2.12, "asymmetry": 0.08, "Vzz_axis": "towards a neighbouring Ta", "isotope": "14N", "quadrupole_coupling_size_MHz": 1.05, "highest_NQR_line_MHz": 0.807}}}, "ground_state": {"method": "r²SCAN", "program": "dft", "energy_above_hull_meV_per_atom": 27, "magnetic_order": "none"}, "notes_on_the_results": {"notes": ["By Löwdin's projections, N1's p orbital along the axis of Vzz holds 1.50 electrons, and the two across it 1.38 each on average; N3's p orbital along the axis of Vzz holds 1.44 electrons, and the two across it 1.40 each on average; N6's p orbital along the axis of Vzz holds 1.47 electrons, and the two across it 1.39 each on average. These counts move charge from anions to cations, so they compare only between sites with like neighbours, and to about 0.03 electron. In our tests an imbalance of under 0.2 electron followed the gradient poorly.", "At Zr, Ta1, Ta2 and Ta3, a coarser mesh of k-points may change the gradient by up to a quarter, or by 0.04 × 10²¹ V/m² where it is small."]}, "run_times": {"this_property": ["r²SCAN single point with electric field gradients, 2 runs (20 atoms): 13 s (400 k-points) and 25 s (900 k-points) on 16 vCPUs (AMD EPYC).", "r²SCAN single point (20 atoms, 400 k-points): 21 s on 16 vCPUs (AMD EPYC).", "Together these used 16 vCPU-minutes."]}}